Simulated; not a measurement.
{"film": "amorphous In–Ga–Zn oxide (In:Ga:Zn = 3:1:2)", "defect": "one H in an oxygen vacancy", "method": "Plane-wave PAW DFT in VASP 6.6.1, with the potentials In_d, Ga_d_GW, Zn, O and H, at 450 eV, in a periodic amorphous cell of about 72 metal atoms, made self-consistent at the one k-point (¼, ¼, ¼). Each run begins with a rough one in PBEsol, which in a charged cell gives a BRMIX warning, as it starts from neutral atoms. Every run is a single point at a structure that r²SCAN relaxed in our DFT code, in a cell that a learned potential had quenched. A defect's structure is a minimum from a search about one site. It needn't be the lowest there, nor its charge the stable one. The cell has one defect for about 100 O, and a uniform background cancels any charge. Its O are matched to the perfect film's by the least movement, which also names any vacant site, and a distance from the defect is from the nearest of that site and its H. r²SCAN and LAK are meta-GGAs, and HSE06 is a screened hybrid. A quadrupole coupling, as NMR sees it, is C_Q = eQV_zz/h, where V_zz is the largest principal value in size of the electric field gradient at the nucleus, with the atoms at rest and no spin. η is that tensor's asymmetry, from 0 to 1, and near 1 the sign of C_Q means little. Q is 2.85783 for ²H, −25.58 for ¹⁷O, 772 for ¹¹⁵In, 107 for ⁷¹Ga and 122 for ⁶⁷Zn, in mb (Pyykkö, Mol. Phys. 116, 1328, 2018), the last good to 8%. The cores are frozen, so their polarisation is left out. The atoms described are any H, any hydroxyl's O, the nearest metal to any H on metal and, where electrons are trapped, the nearby metal or pair of metals whose spheres gain most s electrons in r²SCAN. Beside an H, those must also match the metals that hold the electrons in our DFT code. If that leaves no O or no metal, the most changed one is added, which is that within 4 Å whose 1s level the defect moves most, up or down. In, Ga and Zn count as bonded to O within 2.65, 2.35 and 2.5 Å, and to H within 2.45, 2.2 and 2.25, and H to O within 1.3.", "film's_making": "The film is modelled by 7 cubic, periodic and stoichiometric cells of 168 atoms, with no surface and no hydrogen of their own. A learned potential cooled each from a melt, at 10 K/ps from 1,900 to 700 K, at no pressure. 1 more of this film's cells was dropped for beginning to crystallise. r²SCAN relaxed the cells to zero pressure, though a cube keeps a shear stress of about 1 GPa, and aged them: it put a vacancy (neutral, and +2) or a proton at each O, or a hydride beside each metal atom, relaxed, undid that and relaxed again, and kept any form that was over 0.04 eV lower with no O–O or metal–metal bond. A wider search can still find lower ones. A sputtered or ALD film isn't made so, and its structure may differ.", "known_errors": "Against PySCF's r²SCAN with all electrons in 11 small molecules, the gradients at In, Ga and Zn were on average 10 to 12% too small with the usual potentials, and 2 to 4% with semicore ones, which free the next s and p shells. With either they were about 4% too small at O, and 3% too large at H. In four cells of amorphous InGaZnO₄, semicore potentials raised In's by 10%, Ga's by 9% and Zn's by 4%. No value here is corrected for that. In five defects' cells with the usual potentials, a cutoff of 600 eV or four k-points moved an element's in r²SCAN by under 1% on average. No larger cell was tried, and no second code has repeated a film.", "lab_check": "Against seven measured couplings of Zn, Ga and O in crystalline oxides and hydroxides, r²SCAN's median miss was 20%, which misses our bar of 15%, LAK's 20% and HSE06's 18%. r²SCAN's were 20 to 26% too small at three Ga, 43% at the one Zn, and up to 17% too large at three O. With semicore potentials, which we tried afterwards, its median miss was 18%. We found none at In or H, or in a film.", "series": "Quadrupole couplings: single H atoms in oxygen vacancies in amorphous In–Ga–Zn oxide (In:Ga:Zn = 3:1:2)", "cell": {"name": "cell 7, site 112", "atoms_with_no_defect": "In36 Ga12 Zn24 O96", "side_Å": 12.89, "film's_density_g/cm³": 6.19}, "charge": "+1", "hydrogen_is": "H on metal", "metals_about_the_vacant_site_in_the_perfect_film": "In3Ga", "atoms_within_4_Å_of_the_defect_or_described_below,_by_their_numbers_in_this_cell,_xyz_in_Å": "the vacant site: 0.25 0.08 -0.19; H 167: 0.00 0.00 0.00; Ga 37: -0.01 -1.36 1.03; In 22: -1.91 0.22 -0.42; In 19: 2.21 -0.83 -0.96; O 130: 0.64 -2.27 -0.63; O 125: 1.89 1.11 -1.67; O 93: -0.02 0.12 2.52; In 3: 0.78 2.63 -0.87; O 145: -1.85 -1.65 1.10; O 88: -1.31 2.26 -1.07; O 137: -1.58 -0.59 -2.35; O 84: 2.74 -0.54 1.18; O 104: 1.41 2.39 1.18; Zn 54: -0.04 -1.69 -2.58; O 75: -2.31 1.40 1.33; O 90: 0.80 -2.45 2.26; In 11: 1.93 0.95 2.77; O 136: 1.75 -1.22 -3.11; Zn 49: -1.85 3.23 0.73; In 1: -1.47 1.40 3.33", "nuclei": [{"nucleus": "²H of atom 167", "is": "an H on metal", "neighbours_(and_how_many_O_each_metal_has)": "Ga at 1.71 Å (4 O), In at 1.97 Å (5 O); nearest O at 2.44 and 2.53 Å", "C_Q_MHz": {"r²SCAN": -0.038, "LAK": -0.04, "HSE06": -0.04}, "η": {"r²SCAN": 0.97, "LAK": 0.96, "HSE06": 0.96}}, {"nucleus": "¹⁷O of atom 130", "is": "the most changed O within 4 Å", "neighbours_(and_how_many_O_each_metal_has)": "Ga at 2.00 Å (4 O), Ga at 2.07 Å (5 O), Zn at 2.14 Å (4 O), In at 2.16 Å (5 O)", "from_the_defect_Å": 2.42, "in_the_perfect_film": "Ga at 1.99 Å (5 O), Ga at 2.02 Å (5 O), Zn at 2.12 Å (4 O), In at 2.25 Å (6 O)", "moved_from_there_Å": 0.18, "in_the_perfect_film_in_r²SCAN": {"C_Q_MHz": -3.2, "η": 0.98}, "C_Q_MHz": {"r²SCAN": 3.8, "LAK": 3.56, "HSE06": 4.0}, "η": {"r²SCAN": 0.76, "LAK": 0.77, "HSE06": 0.77}}, {"nucleus": "⁷¹Ga of atom 37", "is": "the nearest metal to an H on metal", "neighbours": "O at 1.83, 1.87, 2.00 and 2.11 Å; H at 1.71 Å; nearest metal In at 2.87 Å", "from_the_defect_Å": 1.71, "in_the_perfect_film": "O at 1.83, 1.87, 1.89, 2.02 and 2.25 Å; nearest metal In at 2.91 Å", "moved_from_there_Å": 0.1, "in_the_perfect_film_in_r²SCAN": {"C_Q_MHz": -23.7, "η": 0.81}, "C_Q_MHz": {"r²SCAN": -20.6, "LAK": -21.1, "HSE06": -21.3}, "η": {"r²SCAN": 0.64, "LAK": 0.62, "HSE06": 0.64}}], "other_atoms_within_4_Å": {"columns": "the atom (and its neighbours), its distance from the defect in Å, C_Q in MHz in the perfect film in r²SCAN, the same here in r²SCAN, LAK and HSE06, and η here in r²SCAN", "rows": ["In 22 (5 O and 1 H, was 6 O) 1.97 244 218 218 230 0.28", "In 19 (5 O, was 6 O) 2.29 75 90 89 96 0.06", "O 125 (In3) 2.45 3.66 4.72 4.26 5.04 0.50", "O 93 (In2GaZn) 2.53 4.28 4.27 4.09 4.40 0.79", "In 3 (5 O) 2.69 234 147 145 155 0.69", "O 145 (In2Ga2) 2.71 2.30 2.42 2.31 2.54 0.80", "O 88 (In3Zn) 2.82 -3.02 -2.34 -2.26 -2.44 0.73", "O 137 (InGaZn) 2.89 5.44 5.86 5.53 6.06 0.30", "O 84 (In3Zn) 2.91 -2.16 -2.42 -2.34 -2.53 0.86", "O 104 (In4) 2.93 -2.00 -2.35 -2.19 -2.44 0.45", "Zn 54 (4 O) 2.99 27.9 30.2 30.8 30.7 0.51", "O 75 (In2Zn2) 3.01 1.54 1.58 1.44 1.68 0.64", "O 90 (InGaZn2) 3.43 -2.63 -2.50 -2.48 -2.56 0.55", "In 11 (6 O) 3.50 209 190 189 199 0.88", "O 136 (In3Zn) 3.53 -3.39 -3.28 -3.11 -3.41 0.15", "Zn 49 (5 O) 3.79 -16.0 -14.8 -15.1 -15.2 0.90", "In 1 (6 O) 3.90 -346 -309 -307 -326 0.50"]}, "run_times": ["r²SCAN ground state, with core levels and field gradients, in VASP, 2 runs (168 atoms): 534 to 721 s each on 16 vCPUs (AMD EPYC).", "LAK ground state, with core levels and field gradients, in VASP (168 atoms): 752 s on 16 vCPUs (Intel Xeon).", "HSE06 ground state, with core levels and field gradients, in VASP (168 atoms): 3,631 s on 16 vCPUs (AMD EPYC)."]}